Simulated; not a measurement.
{"formula": "Sr5YZn6", "space_group": "Cmmm", "property": "optical response and colour of a metal", "method": {"name": "r²SCAN", "program": "dft", "known_error": "In our tests on 21 metals, its reflectance near 633 nm missed the measured one by 4 percentage points in the median, but by 19 to 28 in copper, TiN and AuAl₂, and in an earlier test by 38 in VN."}, "notes": ["The spectrum is that of independent particles, without local fields or spin–orbit coupling. The free electrons' damping isn't calculated, but taken as 0.1 eV. The transitions between bands are smeared by 0.1 eV, and their lifetimes, which would smooth peaks and dips, are left out.", "A reflectance is a flat surface's at normal incidence, and the colour is that of its mirror reflection in daylight. They and ε are means over polarisations. The film is free-standing and has that mean ε, and the sunlight is AM1.5G. The sphere is far smaller than the wavelength, and a value for a range is a mean over photon energy. The dip is the lowest clear local minimum from 390 to 750 nm, and its place is only rough.", "The lowest plasmon is taken as the first energy at which ε₁ rises through zero with an ε₂ under 2, or under 5 if that zero is sharp. The strongest peak of energy loss can lie far higher. Over 8 eV ε₁ often grazes zero, so the plasmon can be many eV wide, and another zero could have counted. Its energy hasn't been tested against measurement."], "values": {"unscreened_plasma_energy_of_free_electrons_eV": 3.59, "least_unscreened_plasma_energy_over_polarisations_eV": 2.98, "polarisation_of_plasmon_and_onset": "along a", "lowest_plasmon_eV": 10.11, "interband_onset_eV": null, "reflectance_percent": {"450 nm": 60, "550 nm": 56, "633 nm": 52, "650 nm": 52}, "permittivity_at_633_nm": {"ε1": -3.3, "ε2": 12}, "dip_in_reflectance": {"wavelength_nm": 630, "reflectance_percent": 52}, "interband_ε2": {"0.5 eV": 87, "0.75 eV": 47, "1 eV": 24, "1.25 eV": 15, "1.5 eV": 10, "2 eV": 12, "3 eV": 5.3, "5 eV": 4.4}, "plasmonic_quality_−ε1/ε2_at_633_nm": 0.27, "colour_CIELAB": {"L*": 79, "a*": -2, "b*": -4, "C*": 4}, "sunlight_absorbed_by_an_opaque_piece_percent": 35, "daylight_through_a_10_nm_film_percent": 33, "width_of_hyperbolic_range_eV": 0.0, "absorption_of_a_small_sphere_in_water_um2_per_um3": {"400 to 700 nm": 29, "700 to 1350 nm": 7.8}, "mean_interband_ε2_from_800_to_2500_nm": 32}, "structure": {"cell": {"a": 5.395, "b": 16.314, "c": 7.601}, "sites": [["Sr", "2a", 0, 0, 0], ["Sr", "4i", 0, 0.3322, 0], ["Sr", "4j", 0, 0.3309, 0.5], ["Y", "2d", 0, 0, 0.5], ["Zn", "4l", 0, 0.5, 0.285], ["Zn", "8n", 0, 0.1563, 0.266]], "relaxed_in": "r²SCAN", "starting_structure": "a guess, made by putting other elements into a known structure and scaling its cell"}, "ground_state": {"method": "r²SCAN", "program": "dft", "energy_above_hull_meV_per_atom": 73, "magnetic_order": "none"}, "notes_on_the_results": {"notes": ["The free electrons' plasma energy is 3.59 eV (3.9 along a, 3.8 along b and 3.0 along c). The plasmon is given for light polarised along a, where the crystal conducts best. With the transitions between bands, the lowest plasmon lies at 10.11 eV, where that polarisation's ε₁ rises through zero and ε₂, with the free electrons' part, is 0.63.", "Up to 8 eV, the mean ε₂ of the transitions between bands has a local peak of 13 at 2.1 eV. For light polarised along a, the ε₂ of the transitions between bands is already over 1 at 0.3 eV, the lowest energy that is looked at, so no onset is given. A clear window, in which it stays under 1 just above the plasmon, is looked for only where the plasmon lies under 5 eV.", "At 633 nm, depending on the polarisation, it reflects 52% along a, 49% along b and 54% along c, a contrast of 4 points by the unrounded values.", "Between 0.5 and 5 eV, a small sphere of it in water absorbs with its most prominent peak at 3.40 eV, where its cross-section for each volume is 82 μm² per μm³ and ε is −3.0 + 3.8i for the polarisation that absorbs most. By 5 eV that cross-section has risen further, to 109. The sphere's plasmon needs ε₁ near −3.5 and a small ε₂."]}, "run_times": {"this_property": ["r²SCAN single point with independent-particle optics (12 atoms, 200 k-points, 100-point k-mesh for the optics, 190 bands, k·p interpolation between the k-points): 2.1 min on 4 vCPUs (AMD EPYC)."]}}